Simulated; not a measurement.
{"formula": "SrZn(OH)4·H2O", "space_group": "P-1", "property": "infrared spectrum", "method": {"name": "r²SCAN, from the harmonic vibrations at Γ and the Born charges", "program": "dft", "known_error": "In our tests of r²SCAN on 200 measured infrared and Raman lines of 41 crystals, half of the frequencies were within 1.6% and nine in ten within 7%, soft ones worst, but no intensity was compared with a measurement."}, "notes": ["By symmetry, the optical modes are 39Ag, seen in Raman spectra alone; and 36Au, seen in infrared spectra alone.", "Only a few kinds of bond are examined in naming a mode's motion, so it may also stretch others.", "The lines are at their harmonic, transverse frequencies. Stability away from Γ wasn't calculated. Intensities are areas, averaged over directions and for a mole of the formula as it's written. A relative one has the largest as 100, and is null where symmetry forbids the line. Only the main shares of the kinetic energy are given.", "Harmonic stretches of bonds to H lie several per cent above the real ones.", "The remaining notes are on the crystal's structure and ground state.", "The gap in r²SCAN is typically 20 to 30% too narrow, by our tests."], "structure": {"cell": {"a": 6.166, "b": 6.324, "c": 7.764, "alpha": 74.98, "beta": 65.69, "gamma": 71.86}, "sites": [["Sr", "2i", 0.058, 0.4071, 0.2523], ["Zn", "2i", 0.4049, 0.7608, 0.23], ["O", "2i", 0.1771, 0.7861, 0.106], ["O", "2i", 0.1829, 0.8961, 0.7098], ["O", "2i", 0.247, 0.3256, 0.9091], ["O", "2i", 0.2805, 0.5144, 0.4307], ["O", "2i", 0.3341, 0.0324, 0.3393], ["H", "2i", 0.0511, 0.017, 0.7782], ["H", "2i", 0.1813, 0.1985, 0.9255], ["H", "2i", 0.236, 0.8129, 0.9682], ["H", "2i", 0.234, 0.9575, 0.5692], ["H", "2i", 0.4194, 0.3987, 0.4448], ["H", "2i", 0.49, 0.0598, 0.3182]], "relaxed_in": "r²SCAN", "starting_structure": "a calculated one from the Materials Project"}, "values": {"infrared_active_lines": 36, "strongest_line_cm-1": 2904, "its_intensity_km_per_mol": 2872, "total_intensity_km_per_mol": 8541, "highest_polar_longitudinal_frequency_cm-1": 3800, "lines": [{"frequency_cm-1": 54, "symmetry": "Ag", "relative_intensity": null, "raman_active": true, "kinetic_energy": "Sr 36%, Zn 36%, O 27%"}, {"frequency_cm-1": 67, "symmetry": "Ag", "relative_intensity": null, "raman_active": true, "kinetic_energy": "Sr 41%, O 29%, Zn 28%"}, {"frequency_cm-1": 93, "symmetry": "Ag", "relative_intensity": null, "raman_active": true, "kinetic_energy": "Zn 58%, O 27%"}, {"frequency_cm-1": 101, "symmetry": "Au", "relative_intensity": 1, "raman_active": false, "kinetic_energy": "O 57%, Sr 30%"}, {"frequency_cm-1": 104, "symmetry": "Au", "relative_intensity": 0, "raman_active": false, "kinetic_energy": "Zn 42%, Sr 30%, O 24%"}, {"frequency_cm-1": 111, "symmetry": "Ag", "relative_intensity": null, "raman_active": true, "kinetic_energy": "Zn 42%, Sr 32%, O 24%"}, {"frequency_cm-1": 124, "symmetry": "Ag", "relative_intensity": null, "raman_active": true, "kinetic_energy": "O 45%, Sr 36%, Zn 16%"}, {"frequency_cm-1": 129, "symmetry": "Au", "relative_intensity": 0, "raman_active": false, "kinetic_energy": "Zn 38%, O 30%, Sr 30%"}, {"frequency_cm-1": 130, "symmetry": "Ag", "relative_intensity": null, "raman_active": true, "kinetic_energy": "Sr 45%, O 34%, Zn 18%"}, {"frequency_cm-1": 140, "symmetry": "Ag", "relative_intensity": null, "raman_active": true, "kinetic_energy": "O 73%"}, {"frequency_cm-1": 150, "symmetry": "Au", "relative_intensity": 0, "raman_active": false, "kinetic_energy": "Zn 42%, O 40%, Sr 15%"}, {"frequency_cm-1": 171, "symmetry": "Ag", "relative_intensity": null, "raman_active": true, "kinetic_energy": "O 59%, Sr 26%"}, {"frequency_cm-1": 174, "symmetry": "Au", "relative_intensity": 3, "raman_active": false, "kinetic_energy": "O 71%, Sr 18%"}, {"frequency_cm-1": 179, "symmetry": "Au", "relative_intensity": 2, "raman_active": false, "kinetic_energy": "O 77%"}, {"frequency_cm-1": 191, "symmetry": "Ag", "relative_intensity": null, "raman_active": true, "kinetic_energy": "O 85%", "motion": "shifts H₂O groups"}, {"frequency_cm-1": 205, "symmetry": "Au", "relative_intensity": 2, "raman_active": false, "kinetic_energy": "O 90%", "motion": "shifts OH groups"}, {"frequency_cm-1": 210, "symmetry": "Ag", "relative_intensity": null, "raman_active": true, "kinetic_energy": "O 90%", "motion": "shifts OH groups"}, {"frequency_cm-1": 218, "symmetry": "Au", "relative_intensity": 2, "raman_active": false, "kinetic_energy": "O 82%", "motion": "shifts OH groups"}, {"frequency_cm-1": 230, "symmetry": "Ag", "relative_intensity": null, "raman_active": true, "kinetic_energy": "O 80%", "motion": "shifts OH groups"}, {"frequency_cm-1": 236, "symmetry": "Ag", "relative_intensity": null, "raman_active": true, "kinetic_energy": "O 84%", "motion": "shifts OH groups"}, {"frequency_cm-1": 241, "symmetry": "Au", "relative_intensity": 4, "raman_active": false, "kinetic_energy": "O 79%", "motion": "shifts OH groups"}, {"frequency_cm-1": 244, "symmetry": "Au", "relative_intensity": 3, "raman_active": false, "kinetic_energy": "O 72%", "motion": "shifts OH groups"}, {"frequency_cm-1": 250, "symmetry": "Ag", "relative_intensity": null, "raman_active": true, "kinetic_energy": "O 75%", "motion": "shifts OH groups"}, {"frequency_cm-1": 266, "symmetry": "Au", "relative_intensity": 7, "raman_active": false, "kinetic_energy": "O 77%", "motion": "shifts OH groups"}, {"frequency_cm-1": 274, "symmetry": "Ag", "relative_intensity": null, "raman_active": true, "kinetic_energy": "O 80%", "motion": "shifts OH groups"}, {"frequency_cm-1": 278, "symmetry": "Ag", "relative_intensity": null, "raman_active": true, "kinetic_energy": "O 86%", "motion": "shifts OH groups"}, {"frequency_cm-1": 287, "symmetry": "Au", "relative_intensity": 3, "raman_active": false, "kinetic_energy": "O 82%, H 17%"}, {"frequency_cm-1": 290, "symmetry": "Ag", "relative_intensity": null, "raman_active": true, "kinetic_energy": "O 86%", "motion": "shifts OH groups"}, {"frequency_cm-1": 290, "symmetry": "Au", "relative_intensity": 5, "raman_active": false, "kinetic_energy": "O 89%", "motion": "shifts OH groups"}, {"frequency_cm-1": 327, "symmetry": "Ag", "relative_intensity": null, "raman_active": true, "kinetic_energy": "O 87%", "motion": "shifts OH groups"}, {"frequency_cm-1": 328, "symmetry": "Au", "relative_intensity": 3, "raman_active": false, "kinetic_energy": "O 90%", "motion": "shifts OH groups"}, {"frequency_cm-1": 383, "symmetry": "Au", "relative_intensity": 9, "raman_active": false, "kinetic_energy": "H 57%, O 38%"}, {"frequency_cm-1": 405, "symmetry": "Au", "relative_intensity": 6, "raman_active": false, "kinetic_energy": "O 60%, H 29%", "motion": "shifts OH groups"}, {"frequency_cm-1": 406, "symmetry": "Ag", "relative_intensity": null, "raman_active": true, "kinetic_energy": "O 81%", "motion": "shifts OH groups"}, {"frequency_cm-1": 440, "symmetry": "Au", "relative_intensity": 4, "raman_active": false, "kinetic_energy": "O 77%, Zn 16%", "motion": "shifts OH groups"}, {"frequency_cm-1": 446, "symmetry": "Ag", "relative_intensity": null, "raman_active": true, "kinetic_energy": "O 80%, Zn 15%", "motion": "shifts OH groups"}, {"frequency_cm-1": 456, "symmetry": "Au", "relative_intensity": 7, "raman_active": false, "kinetic_energy": "O 79%", "motion": "shifts OH groups"}, {"frequency_cm-1": 459, "symmetry": "Ag", "relative_intensity": null, "raman_active": true, "kinetic_energy": "O 77%", "motion": "shifts OH groups"}, {"frequency_cm-1": 490, "symmetry": "Ag", "relative_intensity": null, "raman_active": true, "kinetic_energy": "H 65%, O 28%", "motion": "turns OH groups"}, {"frequency_cm-1": 494, "symmetry": "Au", "relative_intensity": 0, "raman_active": false, "kinetic_energy": "O 90%", "motion": "shifts OH groups"}, {"frequency_cm-1": 516, "symmetry": "Ag", "relative_intensity": null, "raman_active": true, "kinetic_energy": "O 73%, H 25%", "motion": "shifts OH groups"}, {"frequency_cm-1": 570, "symmetry": "Ag", "relative_intensity": null, "raman_active": true, "kinetic_energy": "H 94%", "motion": "turns OH groups"}, {"frequency_cm-1": 574, "symmetry": "Au", "relative_intensity": 4, "raman_active": false, "kinetic_energy": "H 83%, O 16%", "motion": "turns OH groups"}, {"frequency_cm-1": 625, "symmetry": "Ag", "relative_intensity": null, "raman_active": true, "kinetic_energy": "H 95%", "motion": "turns OH groups"}, {"frequency_cm-1": 628, "symmetry": "Au", "relative_intensity": 4, "raman_active": false, "kinetic_energy": "H 96%", "motion": "turns OH groups"}, {"frequency_cm-1": 646, "symmetry": "Ag", "relative_intensity": null, "raman_active": true, "kinetic_energy": "H 94%", "motion": "turns OH groups"}, {"frequency_cm-1": 692, "symmetry": "Au", "relative_intensity": 6, "raman_active": false, "kinetic_energy": "H 95%", "motion": "turns OH groups"}, {"frequency_cm-1": 737, "symmetry": "Ag", "relative_intensity": null, "raman_active": true, "kinetic_energy": "H 93%", "motion": "turns OH groups"}, {"frequency_cm-1": 751, "symmetry": "Au", "relative_intensity": 6, "raman_active": false, "kinetic_energy": "H 92%", "motion": "turns OH groups"}, {"frequency_cm-1": 775, "symmetry": "Ag", "relative_intensity": null, "raman_active": true, "kinetic_energy": "H 93%", "motion": "turns OH groups"}, {"frequency_cm-1": 791, "symmetry": "Au", "relative_intensity": 8, "raman_active": false, "kinetic_energy": "H 96%", "motion": "turns OH groups"}, {"frequency_cm-1": 825, "symmetry": "Ag", "relative_intensity": null, "raman_active": true, "kinetic_energy": "H 94%", "motion": "turns OH groups"}, {"frequency_cm-1": 835, "symmetry": "Au", "relative_intensity": 9, "raman_active": false, "kinetic_energy": "H 94%", "motion": "turns OH groups"}, {"frequency_cm-1": 870, "symmetry": "Au", "relative_intensity": 0, "raman_active": false, "kinetic_energy": "H 97%"}, {"frequency_cm-1": 891, "symmetry": "Ag", "relative_intensity": null, "raman_active": true, "kinetic_energy": "H 96%", "motion": "turns OH groups"}, {"frequency_cm-1": 901, "symmetry": "Au", "relative_intensity": 3, "raman_active": false, "kinetic_energy": "H 94%"}, {"frequency_cm-1": 945, "symmetry": "Ag", "relative_intensity": null, "raman_active": true, "kinetic_energy": "H 94%"}, {"frequency_cm-1": 1001, "symmetry": "Ag", "relative_intensity": null, "raman_active": true, "kinetic_energy": "H 96%", "motion": "turns H₂O groups"}, {"frequency_cm-1": 1011, "symmetry": "Au", "relative_intensity": 2, "raman_active": false, "kinetic_energy": "H 97%", "motion": "turns H₂O groups"}, {"frequency_cm-1": 1052, "symmetry": "Au", "relative_intensity": 5, "raman_active": false, "kinetic_energy": "H 97%", "motion": "turns H₂O groups"}, {"frequency_cm-1": 1158, "symmetry": "Ag", "relative_intensity": null, "raman_active": true, "kinetic_energy": "H 98%", "motion": "turns H₂O groups"}, {"frequency_cm-1": 1673, "symmetry": "Au", "relative_intensity": 2, "raman_active": false, "kinetic_energy": "H 95%", "motion": "bends H₂O groups"}, {"frequency_cm-1": 1682, "symmetry": "Ag", "relative_intensity": null, "raman_active": true, "kinetic_energy": "H 95%", "motion": "bends H₂O groups"}, {"frequency_cm-1": 2865, "symmetry": "Ag", "relative_intensity": null, "raman_active": true, "kinetic_energy": "H 93%", "motion": "stretches O–H"}, {"frequency_cm-1": 2904, "symmetry": "Au", "relative_intensity": 100, "raman_active": false, "kinetic_energy": "H 93%", "motion": "stretches O–H"}, {"frequency_cm-1": 3076, "symmetry": "Ag", "relative_intensity": null, "raman_active": true, "kinetic_energy": "H 94%", "motion": "stretches O–H"}, {"frequency_cm-1": 3089, "symmetry": "Au", "relative_intensity": 56, "raman_active": false, "kinetic_energy": "H 94%", "motion": "stretches O–H"}, {"frequency_cm-1": 3639, "symmetry": "Ag", "relative_intensity": null, "raman_active": true, "kinetic_energy": "H 94%", "motion": "stretches O–H"}, {"frequency_cm-1": 3643, "symmetry": "Au", "relative_intensity": 14, "raman_active": false, "kinetic_energy": "H 94%", "motion": "stretches O–H"}, {"frequency_cm-1": 3742, "symmetry": "Au", "relative_intensity": 5, "raman_active": false, "kinetic_energy": "H 94%", "motion": "stretches O–H"}, {"frequency_cm-1": 3744, "symmetry": "Ag", "relative_intensity": null, "raman_active": true, "kinetic_energy": "H 94%", "motion": "stretches O–H"}, {"frequency_cm-1": 3753, "symmetry": "Ag", "relative_intensity": null, "raman_active": true, "kinetic_energy": "H 94%", "motion": "stretches O–H"}, {"frequency_cm-1": 3753, "symmetry": "Au", "relative_intensity": 10, "raman_active": false, "kinetic_energy": "H 94%", "motion": "stretches O–H"}, {"frequency_cm-1": 3794, "symmetry": "Ag", "relative_intensity": null, "raman_active": true, "kinetic_energy": "H 94%", "motion": "stretches O–H"}, {"frequency_cm-1": 3798, "symmetry": "Au", "relative_intensity": 3, "raman_active": false, "kinetic_energy": "H 94%", "motion": "stretches O–H"}]}, "ground_state": {"method": "r²SCAN", "program": "dft", "energy_above_hull_meV_per_atom": 0, "magnetic_order": "none"}, "notes_on_the_results": {"notes": ["The Born charges, as means over directions and each element's atoms, are 2.35 for Sr, 1.86 for Zn, −1.41 for O and 0.47 for H. A line's dipole needn't follow from the mean Born charges, since their principal values run from −1.88 to −0.99 for O and from 0.22 to 1.60 for H."]}, "run_times": {"this_property": ["r²SCAN DFPT Γ-point phonons, permittivity and Born charges with their ground state (26 atoms, 48 k-points, further k-points of its own for the field's response): 61 s on 16 vCPUs (Intel Xeon)."]}}